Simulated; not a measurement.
{"formula": "Ba2LaFe3O8", "space_group": "P4/mmm", "property": "magnetic ordering temperature, exchange couplings and magnons", "method": {"name": "r²SCAN linear response, with a classical Monte Carlo", "program": "The DFT code and UppASD 6.0.2", "known_error": "On insulators it came within a fifth of the measured ordering temperature for 10 of 16 in our first test, but within a quarter for only 3 of 11 in a second, where it gave 0.5 to 5 times the measured one."}, "notes": ["The spins are turned slightly, with all the electrons free to relax, and the energy is mapped on E = −Σ J e·e over pairs of unit vectors, so a positive J favours parallel spins.", "The magnons are from linear spin-wave theory without anisotropy.", "The response is on a k-mesh of 72 points, with 292 empty bands and a smearing of 0.05 eV.", "The response leaves out the U with which the crystal was relaxed.", "The Curie–Weiss temperature is much rougher than an ordering temperature, and can have the wrong sign where couplings compete.", "A coupling's neighbours are the number of such pairs that an atom of its first site has, on average.", "With the same couplings, quantum spins S would have mean-field and Curie–Weiss temperatures (S + 1)/S times as large as these classical ones.", "For Cr, Mn, Fe and Ni, r²SCAN's couplings are about 1.1 to 1.7 times too strong (judging by Alaei et al., arXiv:2504.15764). Classical spins order too low, which partly hides that in the temperature.", "An element's sites are numbered as they come in the structure.", "The remaining notes are on the crystal's structure and ground state.", "In our tests on oxides, the gap in r²SCAN with a U missed measured ones by 0.5 eV on average, and was about as often too wide as too narrow.", "r²SCAN+U can choose the wrong magnetic order, or give one to a crystal that really has none."], "structure": {"cell": {"a": 3.978, "c": 11.975}, "sites": [["Ba", "2g", 0, 0, 0.3411], ["La", "1a", 0, 0, 0], ["Fe", "1d", 0.5, 0.5, 0.5], ["Fe", "2h", 0.5, 0.5, 0.1685], ["O", "2e", 0, 0.5, 0.5], ["O", "2h", 0.5, 0.5, 0.3213], ["O", "4i", 0, 0.5, 0.1279]], "relaxed_in": "r²SCAN+U (U = 2.5 eV on Fe)", "starting_structure": "a guess, made by putting other elements into another crystal's structure, and relaxing or resizing it with learned potentials"}, "values": {"neel_temperature_K": 651, "mean_field_temperature_K": 995, "curie_weiss_temperature_K": -1010, "model_keeps_the_order": true, "magnon_bandwidth_meV": 120, "fastest_magnon_speed_km_per_s": 39, "slowest_magnon_speed_km_per_s": 23, "mean_spins_with_what_they_induce_μB": {"Fe1": 4.61, "Fe2": 4.68}, "chief_couplings": [{"pair": "Fe1–Fe2", "distance_Å": 3.97, "neighbours": 2, "spins": "opposed", "J_meV": -58.0}, {"pair": "Fe1–Fe2", "distance_Å": 5.62, "neighbours": 8, "spins": "parallel", "J_meV": -1.3}, {"pair": "Fe1–Fe1", "distance_Å": 3.98, "neighbours": 4, "spins": "opposed", "J_meV": -43.1}, {"pair": "Fe2–Fe2", "distance_Å": 3.98, "neighbours": 4, "spins": "opposed", "J_meV": -44.0}, {"pair": "Fe2–Fe2", "distance_Å": 4.04, "neighbours": 1, "spins": "opposed", "J_meV": -6.2}, {"pair": "Fe2–Fe2", "distance_Å": 7.94, "neighbours": 1, "spins": "parallel", "J_meV": 3.7}]}, "ground_state": {"method": "r²SCAN+U", "program": "dft", "energy_above_hull_meV_per_atom": 3, "magnetic_order": "antiferromagnetic"}, "notes_on_the_results": {"notes": ["In this calculation it is an insulator. The moment on O2 (0.20 μB) counts as induced, and not as a spin.", "All of one atom's couplings add up to: Fe1 +286, Fe2 +237 meV. In such a sum each counts as positive where it favours this order. The model fades them out between 7 and 14 Å, and each sum is of the faded ones, though the chief couplings are given whole. In the model, parallel spins lie 258 meV per spin above this order, with the structure held.", "In the model this order is stable against every small turn, so no spiral, canting or other order lies lower."]}, "run_times": {"this_property": ["r²SCAN single point (28 atoms, 75 k-points, spin-polarised, light settings): 8 s on 16 vCPUs (Intel Xeon).", "r²SCAN single point with exchange couplings (28 atoms, 72 k-points, spin-polarised): 7.8 min on 16 vCPUs (AMD EPYC).", "UppASD, classical Heisenberg Monte Carlo temperature scan with the model's ground state and spin waves (6 spins and 534 couplings per cell, supercells of some thousands of spins): 34 s on 16 vCPUs (AMD EPYC).", "Together these used 2.3 vCPU-hours."]}}